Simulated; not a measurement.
{"formula": "Cs2GdYTe4", "space_group": "P-3m1", "property": "refractive index and optical absorption", "method": {"name": "r²SCAN+rVV10 by independent particles, moved to HSE06's gap, without excitons, local fields, phonons or spin–orbit coupling", "program": "dft", "known_error": "We have no test on magnets, and in our tests on 54 other crystals with direct gaps over 1.2 eV, it missed the refractive index measured below the gap by 3% on average."}, "notes": ["In a magnet one shift for all transitions is crude, and those within an ion's own shell, which colour many such crystals, are missing. If p, d or f levels of Te form a band edge, spin–orbit coupling mixes them, which can brighten a weak or forbidden transition, though not one that parity forbids, and can shrink the spread between polarisations. r²SCAN+rVV10 misplaces the f levels of Gd, so the transitions from or to them are unreliable.", "The onsets share the error of HSE06's gap. In our tests on 150 semiconductors to which it gave 1 to 4 eV, HSE06 missed the measured gap by 0.3 eV on average, and was up to about 1 eV too narrow in ionic ones.", "The remaining notes are on the crystal's structure and ground state.", "The gap in r²SCAN+rVV10 is typically 20 to 30% too narrow, by our tests.", "With spin–orbit coupling a gap in r²SCAN+rVV10 is usually too narrow, so it needn't be nearer the real one than the gap without.", "r²SCAN+rVV10 can choose the wrong magnetic order, or give one to a crystal that really has none."], "caution": "Some of these results are doubtful; see the notes after them.", "structure": {"cell": {"a": 4.519, "c": 17.697}, "sites": [["Cs", "2d", "1/3", "2/3", 0.2508], ["Gd", "1a", 0, 0, 0], ["Y", "1b", 0, 0, 0.5], ["Te", "2d", "1/3", "2/3", 0.5956], ["Te", "2d", "1/3", "2/3", 0.9029]], "relaxed_in": "r²SCAN+rVV10", "starting_structure": "a calculated one from the Open Quantum Materials Database"}, "values": {"refractive_index_at_long_wavelengths": 2.47, "electronic_permittivity": 6.12, "refractive_index_at_589_nm": 2.79, "refractive_index_at_589_nm_by_polarisation": {"across c": 2.86, "along c": 2.64}, "birefringence_at_long_wavelengths": 0.105, "birefringence_at_589_nm": 0.232, "abbe_number": null, "onset_of_direct_absorption_at_1_per_μm_eV": 2.52, "onset_above_band_gap_eV": 0.54, "onset_of_direct_absorption_at_10_per_μm_eV": 2.82, "direct_absorption_at_589_nm_per_μm": 0.19, "efficiency_of_an_ideal_solar_cell_0.5_μm_thick_by_direct_absorption_percent": 12.5}, "ground_state": {"method": "r²SCAN+rVV10", "program": "dft", "energy_above_hull_meV_per_atom": 0, "magnetic_order": "antiferromagnetic"}, "notes_on_the_results": {"notes": ["Every transition is moved up by 0.36 eV, which makes the least direct gap 1.98 eV, as in HSE06. That is also its band gap.", "The transition across r²SCAN+rVV10's least direct gap is weak: its Kane energy 2|p|²/m is 0.12 eV, as a mean over polarisations (0.18 across c and 0.00 along c). That is summed over the 4 transitions within about 0.03 eV of the lowest. The first transition at that point whose mean Kane energy is 1 eV or more lies 0.77 eV higher.", "Direct absorption that is under 1 per μm, but can still matter in a thick piece, begins at the least direct gap of 1.98 eV.", "Some polarisation reaches 1 per μm at 2.29 eV, and at 2.69 eV all of them do, a spread of 0.41 eV. By axis, it is first reached at 2.45 eV across c and 2.69 eV along c.", "Up to 9 eV, the mean ε₂, smoothed by 0.1 eV, has peaks of 9.3 at 3.2 eV and 8.8 at 5.2 eV.", "Light of 589 nm lies above the direct gap, so the index there is the real part of a complex one, which we haven't tested and which can change fast with the wavelength. The mean index rises by 0.4098 from 656 to 486 nm, for an Abbe number of 4.4, which doesn't count, since the crystal absorbs at or near those wavelengths.", "Sunlight (AM1.5G) offers 15.0 mA/cm² above the band gap of 1.98 eV, of which a film 500 nm thick on a mirror, with no reflection at its front, absorbs 8.1. With only the radiative loss of a perfect absorber with that gap, a film's efficiency would be 12.5%.", "The order of its spins splits polarisations that the given structure makes alike, so the spread of the onsets is unsure, and the birefringence may owe something to that order.", "Spin–orbit coupling, which is left out, narrows the band gap by an estimated 0.27 eV, and may move the onsets by as much. The absorption at 589 nm could then be much stronger."]}, "run_times": {"this_property": ["HSE06 single point with band energies (16 atoms, 18 k-points, bands at 8 k-points, spin-polarised): 1.9 min on 32 vCPUs (Intel Xeon).", "PBEsol+U single point (16 atoms, 6 k-points, spin-polarised): 16 s on 4 vCPUs (Intel Xeon).", "HSE06 single point (16 atoms, 18 k-points, spin-polarised): 40 s on 32 vCPUs (Intel Xeon).", "r²SCAN+rVV10 single point with independent-particle optics (16 atoms, 96 k-points, 250 bands, k·p interpolation between the k-points, spin-polarised): 4.0 min on 16 vCPUs (Intel Xeon).", "r²SCAN+rVV10 single point with independent-particle optics (16 atoms, 96 k-points, 1 k-point for the optics, 69 empty bands, spin-polarised): 71 s on 16 vCPUs (Intel Xeon).", "Together these used 2.8 vCPU-hours."]}}